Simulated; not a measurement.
{"formula": "SnTe2", "space_group": "R-3m", "property": "orbital make-up of the electronic states", "method": {"name": "r²SCAN+rVV10, with Löwdin's projections of the states", "program": "our DFT code", "known_error": "In our tests on 61 crystals, our DFT code and VASP agreed within 0.05 eV on a centre and 1 point on a share nine times in ten, but another choice of orbitals often changes a share by 10 to 60% of itself, and typically moves a centre by 0.1 eV, or by 0.3 for an early metal's d and 0.7 for a metal's p."}, "notes": ["Our DFT code projects the states on free atoms' orbitals, made orthogonal by Löwdin's method, and our own script averages over energy, so counts and shares are approximate.", "A shell's centre is the mean energy of the middle 80% of its filled states, over all its element's atoms, and its marks are the means around their 10% and 90% points. Its count includes its share of the bonds, so a formally empty shell has one too.", "Energies are from the Fermi level, and states are counted down to −17 eV. A shell may have gaps between its marks, so its centre is a mean and needn't be a level. Weight in a distant band can pull a mark far out, and the centre too.", "Densities of states are of both spins, and are converged to about 5%, except beside narrow peaks and in dips. Those at the Fermi level are averaged over about 0.1 eV, so beside a steep edge they take in its tail.", "The rest of the states lies in shells that aren't named, such as most elements' outer s, or in no orbital, as between the atoms.", "These states are calculated without spin–orbit coupling, which would split Sn 5p and Te 5p."], "structure": {"cell": {"a": 4.181, "c": 37.547}, "sites": [["Sn", "6c", 0, 0, 0.0811], ["Te", "6c", 0, 0, 0.2061], ["Te", "6c", 0, 0, 0.3679]], "relaxed_in": "r²SCAN+rVV10", "starting_structure": "a calculated one from the Open Quantum Materials Database"}, "values": {"filled_shells": {"Sn 5s": {"electrons_per_atom": 1.5, "centre_eV": -7.53, "lower_mark_eV": -11.9, "upper_mark_eV": -3.8}, "Sn 5p": {"electrons_per_atom": 2.3, "centre_eV": null, "lower_mark_eV": null, "upper_mark_eV": -1.6}, "Te 5s": {"electrons_per_atom": 1.8, "centre_eV": -10.95, "lower_mark_eV": -12.3, "upper_mark_eV": -6.4}, "Te 5p": {"electrons_per_atom": 4.2, "centre_eV": -2.43, "lower_mark_eV": -5.6, "upper_mark_eV": -0.6}}, "states_at_the_fermi_level_per_eV_per_atom": 0.31, "mean_states_per_eV_per_atom_in_ranges_from_the_fermi_level": {"−1.5 to 0 eV": 0.7, "−0.3 to 0 eV": 0.38, "0 to 0.3 eV": 0.4, "0 to 1.5 eV": 0.44}, "shares_at_the_fermi_level_percent": {"Te 5p": 79, "Sn 5s": 12, "Sn 5p": 4, "Te 5s": 3, "the rest": 3}, "states_at_the_fermi_level_per_eV_per_atom_of_its_element": {"Sn 5s": 0.11, "Sn 5p": 0.042, "Te 5s": 0.012, "Te 5p": 0.37}}, "ground_state": {"method": "r²SCAN+rVV10", "program": "our DFT code", "energy_above_hull_meV_per_atom": 49, "magnetic_order": "none"}, "notes_on_the_results": {"notes": ["Part of Sn 5p lies far down, among the s bands, which pull its lower mark down to −11.4 eV, and can pull its centre too, which comes out at −4.39 eV, so neither is given as a value.", "Within 1.5 eV of the Fermi level the density of states, per eV and atom and averaged over about 0.1 eV, is highest (0.85) at −0.85 eV. Within 1.5 eV of the Fermi level it is lowest (0.21) at the upper end of that range.", "The remaining notes are on the crystal's structure and ground state.", "Another structure of this formula, one built by analogy with a form of SnS₂, in space group P6_3mc, lies 6 meV per atom below the crystal."]}, "run_times": {"this_property": ["Our DFT code, r²SCAN+rVV10 single point with density of states (6 atoms, 10×10×10 k-mesh, 18×18×18 k-mesh for the density of states): 69 s on 16 vCPUs (Intel Xeon)."]}}